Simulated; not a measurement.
{"formula": "BaPdSn6", "space_group": "P4/mmm", "property": "plasma frequency and Fermi velocity", "method": {"name": "r²SCAN", "program": "The DFT code and BoltzTraP2 26.3.1", "known_error": "In our tests on 28 metals, its plasma frequencies missed the measured ones by 13% in the median and were mostly too high, most of all in the magnets Fe and FeSn, at 1.7 and 2.6 times the measured."}, "notes": ["BoltzTraP2 interpolated the bands from 10962 irreducible k-points. The sums over the Fermi surface are at 300 K, without spin–orbit coupling. The plasma frequency is Drude's, unscreened. All electrons are taken to have one mean free path λ, which isn't calculated. Correlations that make electrons heavier are left out.", "The remaining notes are on the crystal's structure and ground state.", "r²SCAN puts grey tin, the reference for Sn, about 0.1 eV per atom too far below white tin, the metal (against the real difference in Mehl et al., arXiv:2010.07168). So a metal's formation energy can be about 0.1 eV too high for each Sn atom, as our fit to measured intermetallics also finds, with a wide scatter. That changes its energy above the hull only where elemental Sn is a competing phase."], "values": {"plasma_frequency_eV": 4.24, "rms_fermi_velocity_1e5_m_per_s": 5.81, "resistivity_times_mean_free_path_1e-16_ohm_m2": 17.9, "lowest_plasma_frequency_eV": 4.19, "highest_plasma_frequency_eV": 4.33, "resistivity_times_mean_free_path_along_best_axis_1e-16_ohm_m2": 15.4, "resistivity_times_mean_free_path_along_worst_axis_1e-16_ohm_m2": 19.4}, "structure": {"cell": {"a": 4.811, "c": 10.072}, "sites": [["Ba", "1a", 0, 0, 0], ["Pd", "1b", 0, 0, 0.5], ["Sn", "2h", 0.5, 0.5, 0.1551], ["Sn", "4i", 0, 0.5, 0.3439]], "relaxed_in": "r²SCAN", "starting_structure": "a calculated one from the Alexandria database"}, "ground_state": {"method": "r²SCAN", "program": "dft", "energy_above_hull_meV_per_atom": 135, "magnetic_order": "none"}, "notes_on_the_results": {"notes": ["The plasma frequency is 4.19 eV in the ab plane and 4.33 along c, with a root mean square of 4.24. On their own k-mesh, these sums have 0.59 states per eV and atom at the Fermi level.", "The resistivity times λ is 19.4 × 10⁻¹⁶ Ω m² in the ab plane and 15.4 along c, with a harmonic mean of 17.9."]}, "run_times": {"this_property": ["r²SCAN single point with band energies (8 atoms, 192 k-points, bands at 40 k-points): 24 s on 4 vCPUs (Intel Xeon).", "r²SCAN single point with band energies, 17 runs (8 atoms, 192 k-points): from 8 s (bands at 228 k-points) to 96 s (bands at 2,192 k-points) on 16 vCPUs, summing to 9.0 min.", "BoltzTraP2, band interpolation and Boltzmann transport, 5 runs (8 atoms, 4 bands): from 3 s (40 irreducible k-points) to 17 s (1,470 irreducible k-points) on 4 vCPUs (AMD EPYC), summing to 37 s.", "BoltzTraP2, band interpolation and Boltzmann transport, 2 runs (8 atoms, 4 bands): 2.3 min (3,990 irreducible k-points) and 13 min (10,962 irreducible k-points) on 32 vCPUs (AMD EPYC).", "Together these used 10 vCPU-hours."]}}